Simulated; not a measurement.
{"formula": "LaFeSi2", "space_group": "R-3m", "property": "orbital make-up of the electronic states", "method": {"name": "r²SCAN, with Löwdin's projections of the states", "program": "our DFT code", "known_error": "In our tests on 61 crystals, our DFT code and VASP agreed within 0.05 eV on a centre and 1 point on a share nine times in ten, but another choice of orbitals often changes a share by 10 to 60% of itself, and typically moves a centre by 0.1 eV, or by 0.3 for an early metal's d and 0.7 for a metal's p."}, "notes": ["Our DFT code projects the states on free atoms' orbitals, made orthogonal by Löwdin's method, and our own script averages over energy, so counts and shares are approximate.", "A shell's centre is the mean energy of the middle 80% of its filled states, over all its element's atoms, and its marks are the means around their 10% and 90% points. Its count includes its share of the bonds, so a formally empty shell has one too.", "Energies are from the Fermi level, and states are counted down to −12 eV, or −17 for La 5d and Si 3p. A shell may have gaps between its marks, so its centre is a mean and needn't be a level. Weight in a distant band can pull a mark far out, and the centre too.", "Densities of states are of both spins, and are converged to about 5%, except beside narrow peaks and in dips. Those at the Fermi level are averaged over about 0.1 eV, so beside a steep edge they take in its tail.", "The rest of the states lies in shells that aren't named, such as most elements' outer s, or in no orbital, as between the atoms. Most metals' empty p shells aren't projected on, so their neighbours' counts and shares take in part of that weight.", "The d shell of La is wide enough to take in part of the neighbours' states, so its weight in the filled states and at the Fermi level can be too high.", "The f shell of La is empty in the free atom, so its count is mixed in from other states, and its weight in the filled states and at the Fermi level depends much on the projection.", "The remaining notes are on the crystal's structure and ground state.", "r²SCAN puts the magnetic metals Cr, Fe and Co too low in energy beside many of their compounds, so one that has been made can seem unstable, most of all where that element is among its competing phases.", "r²SCAN can give a metal moments that are too large, or that the real one lacks, and can choose the wrong order."], "caution": "The crystal's structure or ground state is in some doubt; see the notes after the results.", "values": {"filled_shells": {"La 5d": {"electrons_per_atom": 2.4, "centre_eV": -2.17, "lower_mark_eV": -7.4, "upper_mark_eV": -0.4}, "La 4f": {"electrons_per_atom": 0.2, "centre_eV": -1.77, "lower_mark_eV": -5.5, "upper_mark_eV": -0.2}, "Fe 3d": {"electrons_per_atom": 6.9, "centre_eV": -2.26, "lower_mark_eV": -4.4, "upper_mark_eV": -0.6}, "Si 3p": {"electrons_per_atom": 2.9, "centre_eV": -3.59, "lower_mark_eV": -8.3, "upper_mark_eV": -1.0}}, "states_at_the_fermi_level_per_eV_per_atom": 0.49, "mean_states_per_eV_per_atom_in_ranges_from_the_fermi_level": {"−1.5 to 0 eV": 0.75, "−0.3 to 0 eV": 0.53, "0 to 0.3 eV": 0.59, "0 to 1.5 eV": 0.5}, "shares_at_the_fermi_level_percent": {"Fe 3d": 45, "La 5d": 26, "Si 3p": 17, "La 4f": 3, "the rest": 8}, "states_at_the_fermi_level_per_eV_per_atom_of_its_element": {"La 5d": 0.52, "La 4f": 0.068, "Fe 3d": 0.89, "Si 3p": 0.17}}, "structure": {"cell": {"a": 3.989, "c": 16.242}, "sites": [["La", "3a", 0, 0, 0], ["Fe", "3b", 0, 0, 0.5], ["Si", "6c", 0, 0, 0.204]], "relaxed_in": "r²SCAN", "starting_structure": "a calculated one from the Alexandria database"}, "ground_state": {"method": "r²SCAN", "program": "our DFT code", "energy_above_hull_meV_per_atom": 43, "magnetic_order": "antiferromagnetic"}, "notes_on_the_results": {"notes": ["Within 1.5 eV of the Fermi level the density of states, per eV and atom and averaged over about 0.1 eV, is highest (0.96) at −0.50 eV. Within 1.5 eV of the Fermi level it is lowest (0.097) at +1.45 eV.", "The remaining notes are on the crystal's structure and ground state.", "Another structure of this formula, one from the Materials Project in space group Cmcm, lies 39 meV per atom below the crystal.", "A non-collinear magnetic order, of which none was calculated, is likely to be lower.", "In its magnetic order, a distortion strains the crystal by up to 1.7%, which is averaged out in the structure that is given."]}, "run_times": {"this_property": ["Our DFT code, r²SCAN single point with density of states (8 atoms, 378 k-points, 2,112-point k-mesh for the density of states, spin-polarised): 77 s on 16 vCPUs (Intel Xeon)."]}}